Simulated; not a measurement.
{"formula": "CH2O2", "space_group": "Pna2_1", "property": "relaxed structure and formation energy", "method": {"name": "r²SCAN+rVV10", "program": "dft", "known_error": "On molecular and organic crystals with hydrogen in our tests, none with a Hubbard U, it put 14 formation energies 0.1 eV per atom below their measured enthalpies, and made volumes 5% too small, on average. Its competing phases and elements may have used any of our builds. Put on one zero, their energies agreed within 0.13 meV per atom in nine of ten, but about one magnetic run in fifty ended in another state."}, "notes": ["A learned potential took the relaxation's first steps, and DFT finished it. No distortion of lower symmetry was looked for, except any that an order of spins or orbitals brings, so the crystal may be unstable against one.", "The hull is built from a list of measured and predicted phases of these elements, in the same method. Most of those were relaxed by a learned potential and then loosely by DFT, which in a few left the potential's cell as it was.", "The formation energy leaves out zero-point energy, which matters with so much hydrogen.", "The cohesive energy is relative to free atoms, and not to free molecules.", "An organic compound can lie far above the hull and still keep, since its bonds change only over high barriers.", "A label such as H1 counts that element's sites, in the structure's order.", "The formation energy is relative to graphite, H₂ molecules and O₂ molecules.", "Another structure of this formula may hold other molecules, as an isomer does, and then isn't a form of the same compound.", "In a crystal of molecules, the gap in r²SCAN+rVV10 was typically 35 to 45% narrower than by G₀W₀ in our tests."], "values": {"formation_energy_eV_per_atom": -0.936, "energy_above_hull_meV_per_atom": 119, "cohesive_energy_eV_per_atom": 4.55, "band_gap_eV": 5.53, "gap_is_direct": false, "least_direct_gap_eV": 5.68, "density_g_per_cm3": 1.69, "volume_Å3_per_atom": 9.05, "magnetic_order": "none", "dimensions_of_bonding": 0, "is_polar": true, "nearest_neighbours_Å": {"H–O": 1.03, "C–H": 1.09, "C–O": 1.23}, "neighbours": {"C": "1 H at 1.09 Å and 2 O at 1.23 and 1.30 Å (O–C–O 123°)", "H1": "1 C at 1.09 Å", "H2": "1 O at 1.03 Å, facing 1 O at 1.53 Å (O–H···O 175°)", "O1": "1 H at 1.03 Å and 1 C at 1.30 Å", "O2": "1 C at 1.23 Å"}, "lowest_mixture_of_other_formulas": [{"formula": "H2O", "space_group": "R-3", "share_of_atoms": 0.6, "formation_energy_eV_per_atom": -1.067, "structure_is_from": "the Materials Project"}, {"formula": "CO2", "space_group": "Pa-3", "share_of_atoms": 0.3, "formation_energy_eV_per_atom": -1.384, "structure_is_from": "the Materials Project"}, {"formula": "C", "share_of_atoms": 0.1}], "energy_above_that_mixture_meV_per_atom": 119}, "structure": {"cell": {"a": 10.073, "b": 3.391, "c": 5.298}, "sites": [["C", "4a", 0.1583, 0.2028, 0], ["H", "4a", 0.1046, 0.0887, 0.1639], ["H", "4a", 0.14, 0.4794, 0.6883], ["O", "4a", 0.0829, 0.3769, 0.8346], ["O", "4a", 0.221, 0.6671, 0.4745]], "relaxed_in": "r²SCAN+rVV10", "before_relaxation": {"source": "a calculated one from the Materials Project", "space_group": "Pna2_1", "cell": {"a": 10.53, "b": 3.747, "c": 5.451}, "sites": [["C", "4a", 0.1616, 0.1858, 0], ["H", "4a", 0.1048, 0.0722, 0.1507], ["H", "4a", 0.1499, 0.4618, 0.6978], ["O", "4a", 0.0934, 0.3546, 0.8359], ["O", "4a", 0.2211, 0.6528, 0.4891]]}}, "notes_on_the_results": {"notes": ["The strongest bonds, judged by their lengths, form separate CH₂O₂ groups, and the shortest contact between those is H–O at 1.53 Å. Between atoms other than H it is O–O at 2.56 Å.", "Another structure of this formula, one from the Materials Project in space group Pnma, lies 9 meV per atom above the crystal.", "No moments survive from a start with parallel spins.", "The band gap is indirect, from a point near k = (0, 0.37, 0) to Γ. The least direct gap lies at Γ. Here k is in the reciprocal axes of the conventional cell."]}, "run_times": {"relaxation_and_ground_state": ["r²SCAN+rVV10 single point (20 atoms, 60 k-points, spin-polarised): 24 s on 4 vCPUs (Intel Xeon).", "r²SCAN+rVV10 relaxation, 3 runs (20 atoms): from 7 s (60 k-points, 2 steps) to 12 s (60 k-points, 12 steps) on 16 vCPUs (AMD EPYC), summing to 28 s.", "r²SCAN+rVV10 single point with band energies (20 atoms, 60 k-points, bands at 91 k-points): 9 s on 16 vCPUs (AMD EPYC).", "r²SCAN+rVV10 single point with band energies (20 atoms, 60 k-points, bands at 25 k-points): 16 s on 4 vCPUs (Intel Xeon).", "Together these used 13 vCPU-minutes."]}}